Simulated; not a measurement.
{"formula": "Mg2Cu2Si", "space_group": "C2/c", "property": "orbital make-up of the electronic states", "method": {"name": "r²SCAN, with Löwdin's projections of the states", "program": "our DFT code", "known_error": "In our tests on 61 crystals, our DFT code and VASP agreed within 0.05 eV on a centre and 1 point on a share nine times in ten, but another choice of orbitals often changes a share by 10 to 60% of itself, and typically moves a centre by 0.1 eV, or by 0.3 for an early metal's d and 0.7 for a metal's p."}, "notes": ["Our DFT code projects the states on free atoms' orbitals, made orthogonal by Löwdin's method, and our own script averages over energy, so counts and shares are approximate.", "A shell's centre is the mean energy of the middle 80% of its filled states, over all its element's atoms, and its marks are the means around their 10% and 90% points. Its count includes its share of the bonds, so a formally empty shell has one too.", "Energies are from the Fermi level, and states are counted down to −12 eV, or −17 for Si 3p. A shell may have gaps between its marks, so its centre is a mean and needn't be a level. Weight in a distant band can pull a mark far out, and the centre too.", "Densities of states are of both spins, and are converged to about 5%, except beside narrow peaks and in dips. Those at the Fermi level are averaged over about 0.1 eV, so beside a steep edge they take in its tail."], "caution": "Some of these results are doubtful; see the notes after them.", "values": {"filled_shells": {"Cu 3d": {"electrons_per_atom": 9.8, "centre_eV": -3.83, "lower_mark_eV": -4.8, "upper_mark_eV": -2.9}, "Si 3p": {"electrons_per_atom": 4.0, "centre_eV": -3.71, "lower_mark_eV": -6.4, "upper_mark_eV": -0.9}}, "states_at_the_fermi_level_per_eV_per_atom": 0.26, "mean_states_per_eV_per_atom_in_ranges_from_the_fermi_level": {"−1.5 to 0 eV": 0.28, "−0.3 to 0 eV": 0.25, "0 to 0.3 eV": 0.28, "0 to 1.5 eV": 0.27}, "shares_at_the_fermi_level_percent": {"Si 3p": 25, "Cu 3d": 10, "the rest": 65}, "states_at_the_fermi_level_per_eV_per_atom_of_its_element": {"Cu 3d": 0.066, "Si 3p": 0.32}}, "structure": {"cell": {"a": 8.83, "b": 5.265, "c": 6.855, "beta": 105.95}, "sites": [["Mg", "8f", 0.1568, 0.1164, 0.1483], ["Cu", "8f", 0.1224, 0.3676, 0.486], ["Si", "4e", 0, 0.6869, 0.25]], "relaxed_in": "r²SCAN", "starting_structure": "a calculated one from the Alexandria database"}, "ground_state": {"method": "r²SCAN", "program": "our DFT code", "energy_above_hull_meV_per_atom": 90, "magnetic_order": "none"}, "notes_on_the_results": {"notes": ["Within 1.5 eV of the Fermi level the density of states, per eV and atom and averaged over about 0.1 eV, is highest (0.36) at the lower end of that range. Within 1.5 eV of the Fermi level it is lowest (0.23) at +0.80 eV.", "The rest of the states lies in shells that aren't named, such as most elements' outer s, or in no orbital, as between the atoms. At the Fermi level it is so large that the named shells are a poor description. Most metals' empty p shells aren't projected on, so their neighbours' counts and shares take in part of that weight."]}, "run_times": {"this_property": ["Our DFT code, r²SCAN single point with density of states (10 atoms, 384 k-points, 2,250-point k-mesh for the density of states): 37 s on 16 vCPUs (AMD EPYC)."]}}